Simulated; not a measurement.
{"formula": "In3CrF6", "space_group": "P4/mnc", "property": "magnetic ordering temperature, exchange couplings and magnons", "method": {"name": "r²SCAN+U (U = 1 eV on Cr) fit to collinear orders' energies, with a classical Monte Carlo", "program": "The DFT code and UppASD 6.0.2", "known_error": "On oxides and fluorides with a U it was mostly too low, and came within a quarter of the measured ordering temperature for 7 of 9 in our first test but only 1 of 11 in a second, where it gave 0.1 to 2 times the measured one, and it was far too high for a ferromagnetic iodide."}, "notes": ["These values belong to the calculated collinear order, which may well not be the real one, and another order would have others.", "The couplings are from the energies of collinear orders, with the relaxed crystal held. 13 runs were made, in cells of up to 40 atoms. The k-meshes have 16 to 36 points.", "The model leaves out anisotropy, which can hold a collinear order against a small gain.", "The Curie–Weiss temperature is much rougher than an ordering temperature, and can have the wrong sign where couplings compete.", "A coupling's neighbours are the number of such pairs that an atom of its first site has, on average.", "With the same couplings, quantum spins S would have mean-field and Curie–Weiss temperatures (S + 1)/S times as large as these classical ones.", "With a U the couplings and magnons may still be too strong. Classical spins order too low, which can hide that in the temperature.", "The remaining notes are on the crystal's structure and ground state.", "In our tests on five chlorides and bromides, the gap in r²SCAN with a U was up to 1.5 eV too narrow. We have tested no fluoride, whose gap may be several eV too narrow.", "r²SCAN+U can choose the wrong magnetic order, or give one to a crystal that really has none."], "caution": "Some of these results are doubtful; see the notes after them.", "structure": {"cell": {"a": 6.192, "c": 9.081}, "sites": [["In", "2a", 0, 0, 0], ["In", "4d", 0, 0.5, 0.25], ["Cr", "2b", 0, 0, 0.5], ["F", "4e", 0, 0, 0.2884], ["F", "8h", 0.2196, 0.3673, 0]], "relaxed_in": "r²SCAN+U (U = 1 eV on Cr)", "starting_structure": "a calculated one from the Alexandria database"}, "values": {"neel_temperature_K": null, "mean_field_temperature_K": null, "curie_weiss_temperature_K": -3.5, "model_keeps_the_order": false, "magnon_bandwidth_meV": null, "mean_spins_with_what_they_induce_μB": {"Cr": 3.0}, "chief_couplings": [{"pair": "Cr–Cr", "distance_Å": 6.19, "neighbours": 4, "spins": "parallel", "J_meV": -0.09}, {"pair": "Cr–Cr", "distance_Å": 6.31, "neighbours": 8, "spins": "opposed", "J_meV": -0.05}, {"pair": "Cr–Cr", "distance_Å": 9.08, "neighbours": 2, "spins": "parallel", "J_meV": -0.09}]}, "ground_state": {"method": "r²SCAN+U", "program": "dft", "energy_above_hull_meV_per_atom": 78, "magnetic_order": "antiferromagnetic", "kind_of_order_is_decided_in_this_method": false}, "notes_on_the_results": {"notes": ["They are fitted to E = −Σ J e·e over pairs of unit vectors, so a positive J favours parallel spins. There are 4 couplings, out to 9.1 Å, which take in those of longer bonds. Of the couplings, 1 is too small to tell from none, and taken as none. The fit misses the energies by 0.01 meV per spin, where those energies span 0.74 meV per spin. One of the orders lies 0.38 meV per spin below the calculated order.", "All of one atom's couplings add up to: Cr −0.19 meV. In such a sum each counts as positive where it favours this order. In the model, parallel spins lie 0.36 meV per spin above this order, with the structure held.", "Cooled in UppASD, the model ends in a spiral or canted state, 0.37 meV per spin below this order. In that state the Cr–Cr pairs at 6.19 Å that are parallel in this order have a mean cosine of −1.00, and the Cr–Cr pairs at 9.08 Å that are parallel in this order have a mean cosine of −1.00.", "In a classical Monte Carlo (UppASD) the cooled state orders at 1.5 K, against 2.1 K in mean field. Since that state isn't the collinear order that was calculated, neither of its temperatures is given as a value.", "The remaining notes are on the crystal's structure and ground state.", "Another structure of this formula, one from Alexandria in space group R-3, lies 57 meV per atom below the crystal.", "The magnetic order is undecided, since the lowest states are too close to rank with confidence."]}, "run_times": {"this_property": ["r²SCAN+U single point, 6 runs (spin-polarised): from 20 s (20 atoms, 36 k-points) to 38 s (40 atoms, 16 k-points) on 4 vCPUs (AMD EPYC), summing to 3.0 min.", "r²SCAN+U single point, 7 runs (40 atoms, spin-polarised): from 11 s to 17 s (both of those: 16 k-points) on 16 vCPUs (AMD EPYC), summing to 95 s.", "UppASD, classical Heisenberg Monte Carlo temperature scan with the model's ground state (2 spins and 14 couplings per cell, supercells of some thousands of spins): 34 s on 16 vCPUs (AMD EPYC).", "Together these used 46 vCPU-minutes."]}}